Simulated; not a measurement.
{"formula": "KLiS", "space_group": "P6_3/mmc", "property": "relaxed structure and formation energy", "method": {"name": "r²SCAN", "program": "dft", "known_error": "On compounds other than oxides and halides in our tests, it missed measured formation enthalpies by 0.06 eV per atom and volumes by 1.6% on average. Its competing phases and elements may have used any of our builds. Put on one zero, their energies agreed within 0.13 meV per atom in nine of ten, but about one magnetic run in fifty ended in another state."}, "notes": ["A learned potential took the relaxation's first steps, and DFT finished it. No distortion of lower symmetry was looked for, except any that an order of spins or orbitals brings, so the crystal may be unstable against one.", "The hull is built from a list of measured and predicted phases of these elements, in the same method. Most of those were relaxed by a learned potential and then loosely by DFT, which in a few left the potential's cell as it was.", "The formation energy is relative to bcc K, bcc Li and orthorhombic S₈.", "A real form can lie above another if it is made at high pressure or temperature. DFT can also misrank two forms, as r²SCAN puts rutile above anatase, and hcp Co above bcc.", "The gap in r²SCAN is typically 20 to 30% too narrow, by our tests."], "structure": {"cell": {"a": 4.194, "c": 8.953}, "sites": [["K", "2a", 0, 0, 0], ["Li", "2c", "1/3", "2/3", 0.25], ["S", "2d", "1/3", "2/3", 0.75]], "relaxed_in": "r²SCAN", "before_relaxation": {"source": "a calculated one from the Materials Project", "space_group": "P6_3/mmc", "cell": {"a": 4.182, "c": 8.899}, "sites": [["K", "2a", 0, 0, 0], ["Li", "2c", "1/3", "2/3", 0.25], ["S", "2d", "1/3", "2/3", 0.75]]}}, "values": {"formation_energy_eV_per_atom": -1.377, "energy_above_hull_meV_per_atom": 51, "cohesive_energy_eV_per_atom": 3.17, "band_gap_eV": 3.36, "gap_is_direct": true, "least_direct_gap_eV": 3.36, "density_g_per_cm3": 1.9, "volume_Å3_per_atom": 22.73, "magnetic_order": "none", "dimensions_of_bonding": 3, "is_polar": false, "nearest_neighbours_Å": {"Li–S": 2.42, "K–Li": 3.3}, "neighbours": {"K": "6 Li at 3.30 Å and 6 S at 3.30 Å [KS₆ octahedron, angles 79 to 101°]", "Li": "3 S at 2.42 Å and 6 K at 3.30 Å [LiS₃ trigonal plane]", "S": "3 Li at 2.42 Å and 6 K at 3.30 Å [SLi₃K₆ tricapped trigonal prism]"}, "lowest_mixture_of_other_formulas": [{"formula": "K2S", "space_group": "Fm-3m", "share_of_atoms": 0.5, "formation_energy_eV_per_atom": -1.264, "structure_is_from": "the Materials Project"}, {"formula": "Li2S", "space_group": "Fm-3m", "share_of_atoms": 0.5, "formation_energy_eV_per_atom": -1.511, "structure_is_from": "the Materials Project"}], "energy_above_that_mixture_meV_per_atom": 10}, "notes_on_the_results": {"notes": ["Through its 3 S, Li shares corners with 6 Li (Li–S–Li 120°). That count leaves out K.", "The crystal lies 51 meV per atom above another structure of this formula, one from the Materials Project in space group P4/nmm. That structure has a formation energy of −1.428 eV per atom and 21.5 Å³ per atom, and is listed with 6 atoms in its primitive cell. On its own mesh of k-points, that structure's gap is 3.8 eV in r²SCAN. The Materials Project or the COD lists a sample in that space group.", "The relaxed crystal is itself among the listed phases, one from the Materials Project, and the Materials Project or the COD lists a sample in its space group.", "No moments survive from a start with parallel spins.", "The band gap is direct, at Γ."]}, "run_times": {"relaxation_and_ground_state": ["r²SCAN single point, 2 runs (6 atoms): 6 s (108 k-points, spin-polarised) and 7 s (405 k-points) on 4 vCPUs.", "r²SCAN relaxation (6 atoms, 108 k-points, 4 steps): 6 s on 4 vCPUs (AMD EPYC).", "r²SCAN single point with band energies, 2 runs (6 atoms, 108 k-points): 4 s (bands at 3 k-points) and 8 s (bands at 60 k-points) on 4 vCPUs (AMD EPYC).", "Together these used 2.1 vCPU-minutes."]}}